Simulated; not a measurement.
{"formula": "RhSbTe4", "space_group": "P2/m", "property": "orbital make-up of the electronic states", "method": {"name": "r²SCAN+rVV10, with Löwdin's projections of the states", "program": "our DFT code", "known_error": "In our tests on 61 crystals, our DFT code and VASP agreed within 0.05 eV on a centre and 1 point on a share nine times in ten, but another choice of orbitals often changes a share by 10 to 60% of itself, and typically moves a centre by 0.1 eV, or by 0.3 for an early metal's d and 0.7 for a metal's p."}, "notes": ["Our DFT code projects the states on free atoms' orbitals, made orthogonal by Löwdin's method, and our own script averages over energy, so counts and shares are approximate.", "A shell's centre is the mean energy of the middle 80% of its filled states, over all its element's atoms, and its marks are the means around their 10% and 90% points. Its count includes its share of the bonds, so a formally empty shell has one too.", "Energies are from the Fermi level, and states are counted down to −12 eV, or −17 for Sb 5s, Sb 5p, Te 5s and Te 5p. A shell may have gaps between its marks, so its centre is a mean and needn't be a level. Weight in a distant band can pull a mark far out, and the centre too.", "Densities of states are of both spins, and are converged to about 5%, except beside narrow peaks and in dips. Those at the Fermi level are averaged over about 0.1 eV, so beside a steep edge they take in its tail.", "The rest of the states lies in shells that aren't named, such as most elements' outer s, or in no orbital, as between the atoms. Most metals' empty p shells aren't projected on, so their neighbours' counts and shares take in part of that weight.", "These states are calculated without spin–orbit coupling, which would split Sb 5p and Te 5p."], "values": {"filled_shells": {"Rh 4d": {"electrons_per_atom": 8.3, "centre_eV": -2.9, "lower_mark_eV": -4.8, "upper_mark_eV": -1.4}, "Sb 5s": {"electrons_per_atom": 1.8, "centre_eV": -9.58, "lower_mark_eV": -13.1, "upper_mark_eV": -4.0}, "Sb 5p": {"electrons_per_atom": 2.9, "centre_eV": null, "lower_mark_eV": null, "upper_mark_eV": -1.4}, "Te 5s": {"electrons_per_atom": 1.9, "centre_eV": -11.57, "lower_mark_eV": -13.0, "upper_mark_eV": -6.8}, "Te 5p": {"electrons_per_atom": 4.1, "centre_eV": -3.29, "lower_mark_eV": -6.1, "upper_mark_eV": -0.9}}, "states_at_the_fermi_level_per_eV_per_atom": 0.42, "mean_states_per_eV_per_atom_in_ranges_from_the_fermi_level": {"−1.5 to 0 eV": 0.56, "−0.3 to 0 eV": 0.38, "0 to 0.3 eV": 0.42, "0 to 1.5 eV": 0.46}, "shares_at_the_fermi_level_percent": {"Te 5p": 66, "Rh 4d": 16, "Sb 5s": 6, "Sb 5p": 6, "Te 5s": 4, "the rest": 3}, "states_at_the_fermi_level_per_eV_per_atom_of_its_element": {"Rh 4d": 0.41, "Sb 5s": 0.15, "Sb 5p": 0.14, "Te 5s": 0.023, "Te 5p": 0.41}}, "structure": {"cell": {"a": 5.509, "b": 4.078, "c": 7.287, "beta": 91.95}, "sites": [["Rh", "1a", 0, 0, 0], ["Sb", "1f", 0, 0.5, 0.5], ["Te", "2m", 0.2879, 0, 0.3031], ["Te", "2n", 0.2596, 0.5, 0.8666]], "relaxed_in": "r²SCAN+rVV10", "starting_structure": "a calculated one from the Alexandria database"}, "ground_state": {"method": "r²SCAN+rVV10", "program": "our DFT code", "energy_above_hull_meV_per_atom": 48, "magnetic_order": "none"}, "notes_on_the_results": {"notes": ["Part of Sb 5p lies far down, among the s bands, which pull its lower mark down to −10.4 eV, and can pull its centre too, which comes out at −4.28 eV, so neither is given as a value.", "Within 1.5 eV of the Fermi level the density of states, per eV and atom and averaged over about 0.1 eV, is highest (0.84) at −1.40 eV. Within 1.5 eV of the Fermi level it is lowest (0.36) at −0.15 eV."]}, "run_times": {"this_property": ["Our DFT code, r²SCAN+rVV10 single point with density of states (6 atoms, 315 k-points, 1,728-point k-mesh for the density of states): 27 s on 16 vCPUs (AMD EPYC)."]}}